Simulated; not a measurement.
{"material": "amorphous SiO₂/largely crystalline HfO₂ with an oxide layer of Ge, at 10.9×10¹⁴ cations/cm²", "family": "thinner and thicker dipole layers between amorphous silica and largely crystalline hafnia", "design": {"dopant": "Ge", "codopant": null, "share": 50, "cations": 12}, "added_cations_1e14_per_cm2": {"Ge": 10.88}, "method": "Learned potentials made this structure. NEP89 quenched the two films, and PET-MAD relaxed them, and then, with every mass set to 25 u, melted the middle of the stack at 5000 K, held it at 3200 K for 4.5 ps, cooled it to 1400 K in 9 ps and then to 100 K, and relaxed it. r²SCAN at 500 eV (PAW, Γ point, dipole correction) then relaxed it for up to 12 steps, towards 0.12 eV/Å. Atoms tagged 0 stayed where the potentials put them, and those tagged 2 moved as one body. The undoped stacks' and crystalline oxides' values were calculated beforehand in the DFT code, with the same PAW files. A threshold shift is the vacuum step of a blank, which is the same stack with a layer of HfO₂, less this stack's. The blank's layer has as many cations as this one. What HSE06 adds to the blank is taken from a blank with eight. No cell was tested for whether bonds still join the silica to the hafnia.", "check_against_measurements": "At this dose the method failed its check. With La, Al and Y, mean shifts from the blank were 0.37 V off, where predicting no shift gives 0.29, though the three came out in the measured order. From the stack with no layer, which wasn't the check's zero, they were 0.20 V off. The measured values were interpolated or scaled from other doses, and the other elements and quantities are unchecked at this one. No measured shift was compared for Ge.", "limits": "There is no silicon channel, gate metal or fixed charge, and the layer was put at the interface by hand. The potentials have no explicit long-range electrostatics. PET-MAD's energies favour large dipoles more than r²SCAN's do, so it probably exaggerates differences between layers. The slab's free faces can set its gap. The melt's height is fixed by an assumed volume for each oxide, which the added thickness mostly repeats.", "note": "This is one small glass. Its step scatters from glass to glass by 0.6 to 1.2 V, depending on the layer, so only the mean of many is a prediction. A state's shares are as the DFT code divides it among the atoms, and another division would give other shares.", "zero_of_the_shifts": "The blank only adds HfO₂ to HfO₂, which should shift nothing, yet its vacuum step lies 0.41 ± 0.05 V from that of the stack with no layer, for an unknown cause. So the zero of these shifts is unsure by about that much, and those from the blank were mostly more negative than the measured ones. This layer's mean shift is negative from the blank and positive from the stack with no layer, so the calculation doesn't show which way it moves a threshold.", "threshold_shift_of_all_cells_V": {"mean": -0.323, "standard_error": 0.074, "cells": 127, "mean_from_the_stack_with_no_layer": 0.088}, "r2SCAN": {"vacuum_step_hafnia_less_silica_eV": -1.71, "slab_gap_eV": 4.09, "highest_filled_state_shares": {"Si": 0.0, "O": 0.96, "Hf": 0.03, "Ge": 0.01}, "lowest_empty_state_shares": {"Si": 0.02, "O": 0.59, "Hf": 0.1, "Ge": 0.28}, "threshold_shift_V": 0.052, "largest_force_left_eV_per_angstrom": 0.12, "dopants": {"Ge": {"effective_coordination_number": 4.23, "oxygen_bond_angstrom": 1.776, "share_of_its_oxygens_on_Si": 0.28, "share_of_its_oxygens_on_Hf": 0.51}}, "Si_O_Si_bridges": 42, "oxygens_on_one_Si": 12, "O_O_bonds": 0}, "structure_from_the_learned_potentials": {"cell_angstrom": [10.5, 10.5, 30.0], "elements": "Si O Si Si Si O O O O Si O O Si O O O O O Si O O Si O O Si Si O Si O Si O O O O Si O O Si O Si O O O Si Si O Si Si Si O Si O O O Si O O O O O O O O Si O O O O O Si O O Hf O Hf O O O O O O Hf O O O Hf Hf O Hf O O Hf Hf Hf O O Hf O Hf O O Hf Hf Hf O Hf O O O Hf O O Hf Hf Hf O O O O O O Hf O O Hf O O O O O O O O O O Hf O O Hf Hf O O O O O O Ge Ge O O O O O O O Ge Ge O Ge O Ge Ge O O O O Ge O O O O Ge O O Ge Ge O O Ge O", "tags": "000010011100010000011100110110011101101110000110110000111001101111001000221212122212212122222111211121122122221122122121122111222221111112111111111111111111111111111111111111111111", "positions_angstrom": [[8.664, 9.329, 6.138], [10.185, 8.838, 6.077], [7.684, 6.596, 5.991], [7.259, 2.282, 8.417], [8.915, 9.063, 10.949], [2.057, 10.131, 6.059], [5.978, 1.662, 7.623], [2.379, 5.396, 10.951], [3.566, 7.478, 11.736], [2.698, 2.327, 9.078], [9.453, 3.037, 5.144], [3.985, 9.291, 7.534], [4.941, 5.082, 6.164], [10.144, 9.572, 10.019], [10.035, 4.465, 7.393], [1.264, 8.725, 8.123], [8.048, 9.364, 7.658], [1.68, 3.224, 8.19], [7.469, 8.053, 8.458], [3.584, 9.955, 12.781], [3.529, 7.268, 9.214], [1.245, 1.563, 16.357], [6.226, 5.941, 5.648], [8.746, 0.332, 5.528], [5.167, 4.349, 9.108], [3.637, 6.352, 10.569], [8.416, 2.32, 7.302], [8.476, 1.481, 11.268], [4.069, 3.165, 9.314], [5.539, 1.998, 6.078], [4.389, 0.881, 5.807], [10.433, 5.659, 12.25], [0.7, 7.272, 10.266], [7.867, 1.655, 9.772], [3.386, 0.126, 6.849], [2.036, 1.959, 10.543], [0.236, 4.79, 9.778], [2.026, 5.938, 6.012], [2.177, 0.886, 15.211], [3.544, 9.082, 11.392], [6.655, 3.721, 8.972], [6.88, 1.986, 5.155], [7.811, 8.13, 5.39], [4.512, 8.522, 8.836], [0.859, 4.606, 8.307], [10.014, 2.021, 11.354], [1.059, 1.91, 11.87], [1.22, 8.806, 6.501], [0.8, 5.802, 10.889], [4.938, 5.391, 10.364], [9.922, 4.499, 5.764], [8.8, 5.603, 5.369], [1.813, 5.718, 7.613], [5.887, 7.891, 8.317], [8.98, 0.207, 16.11], [1.116, 0.527, 12.728], [8.276, 10.402, 11.549], [4.932, 5.23, 7.768], [3.539, 5.602, 5.546], [2.165, 9.416, 10.591], [10.413, 0.736, 16.619], [0.9, 5.006, 5.248], [4.674, 9.382, 10.23], [0.998, 8.751, 9.703], [7.935, 8.159, 10.003], [9.372, 8.225, 12.258], [4.967, 3.49, 5.854], [1.839, 7.519, 5.759], [8.494, 1.421, 15.136], [8.409, 1.913, 5.731], [7.998, 6.759, 7.606], [3.024, 1.074, 8.092], [6.372, 5.216, 23.33], [7.483, 3.466, 23.039], [4.769, 10.277, 20.682], [10.204, 10.464, 22.842], [1.716, 8.648, 14.502], [7.814, 1.717, 24.853], [0.675, 4.153, 18.836], [5.005, 1.714, 24.805], [10.204, 3.459, 22.838], [3.707, 10.463, 24.428], [4.152, 6.479, 18.699], [2.235, 10.463, 23.036], [7.485, 10.468, 23.04], [2.126, 7.215, 15.882], [1.12, 1.713, 23.319], [6.216, 1.775, 21.299], [1.122, 8.713, 23.321], [2.563, 8.714, 24.851], [2.562, 1.716, 24.845], [8.959, 3.463, 24.426], [1.121, 5.212, 23.32], [10.345, 3.598, 20.641], [6.113, 8.695, 21.037], [8.818, 4.869, 17.651], [6.372, 8.718, 23.328], [9.05, 8.384, 19.938], [2.455, 5.319, 19.26], [2.042, 5.623, 17.298], [4.956, 10.466, 22.845], [5.065, 6.849, 20.542], [5.56, 6.802, 17.133], [8.959, 10.466, 24.428], [7.816, 5.214, 24.856], [7.474, 9.139, 18.807], [10.257, 1.714, 24.798], [5.006, 5.215, 24.804], [2.234, 6.963, 23.038], [6.369, 1.717, 23.329], [5.64, 8.192, 12.868], [1.053, 5.217, 21.157], [3.708, 6.962, 24.43], [3.705, 3.463, 24.429], [10.288, 10.376, 20.645], [10.202, 6.962, 22.838], [5.005, 8.713, 24.801], [3.573, 8.512, 20.476], [2.562, 5.213, 24.85], [0.594, 1.738, 21.087], [9.078, 5.401, 20.5], [8.961, 6.964, 24.429], [7.815, 8.72, 24.855], [8.579, 2.947, 19.935], [4.838, 3.526, 20.696], [0.78, 8.735, 21.353], [4.954, 6.964, 22.845], [10.257, 5.212, 24.795], [4.954, 3.464, 22.846], [2.234, 3.465, 23.033], [10.257, 8.709, 24.797], [0.058, 7.033, 16.721], [0.952, 9.954, 19.15], [6.251, 5.105, 21.129], [3.819, 1.679, 20.426], [10.322, 7.042, 20.707], [3.739, 5.255, 20.9], [7.484, 6.967, 23.045], [0.187, 4.906, 16.96], [7.634, 4.844, 19.246], [8.06, 10.4, 17.386], [6.151, 0.302, 19.281], [6.282, 3.182, 19.189], [2.708, 8.724, 17.36], [5.536, 8.841, 17.746], [6.595, 6.642, 19.104], [5.618, 9.142, 14.366], [7.149, 1.62, 14.039], [6.434, 7.621, 15.11], [7.543, 6.072, 12.556], [8.449, 0.349, 19.986], [6.581, 10.485, 13.921], [7.633, 2.214, 12.463], [1.429, 7.189, 19.404], [1.263, 5.473, 14.848], [9.064, 7.694, 16.019], [5.133, 4.156, 15.058], [5.828, 4.91, 16.469], [4.224, 9.921, 17.199], [4.447, 1.21, 17.214], [6.219, 6.66, 13.536], [7.249, 1.696, 19.844], [1.868, 1.799, 17.809], [3.463, 3.61, 15.051], [3.581, 3.574, 18.941], [0.831, 3.112, 15.792], [2.281, 8.811, 19.159], [4.019, 6.886, 15.864], [5.982, 2.689, 14.697], [9.046, 6.54, 14.672], [7.849, 7.669, 17.266], [9.158, 6.645, 12.93], [9.216, 9.293, 15.316], [5.184, 5.286, 13.691], [1.86, 3.887, 14.444], [2.163, 10.199, 13.883], [1.476, 3.144, 12.905], [4.328, 9.676, 15.398], [3.434, 1.789, 18.591], [3.51, 10.331, 18.953]]}, "structure_after_r2SCAN": {"cell_angstrom": [10.5, 10.5, 30.0], "elements": "Si O Si Si Si O O O O Si O O Si O O O O O Si O O Si O O Si Si O Si O Si O O O O Si O O Si O Si O O O Si Si O Si Si Si O Si O O O Si O O O O O O O O Si O O O O O Si O O Hf O Hf O O O O O O Hf O O O Hf Hf O Hf O O Hf Hf Hf O O Hf O Hf O O Hf Hf Hf O Hf O O O Hf O O Hf Hf Hf O O O O O O Hf O O Hf O O O O O O O O O O Hf O O Hf Hf O O O O O O Ge Ge O O O O O O O Ge Ge O Ge O Ge Ge O O O O Ge O O O O Ge O O Ge Ge O O Ge O", "tags": "000010011100010000011100110110011101101110000110110000111001101111001000221212122212212122222111211121122122221122122121122111222221111112111111111111111111111111111111111111111111", "positions_angstrom": [[8.664, 9.329, 6.138], [10.185, 8.838, 6.077], [7.684, 6.596, 5.991], [7.259, 2.282, 8.417], [8.939, 9.063, 10.926], [2.057, 10.131, 6.059], [5.978, 1.662, 7.623], [2.455, 5.381, 10.922], [3.615, 7.493, 11.724], [2.731, 2.342, 9.044], [9.453, 3.037, 5.144], [3.985, 9.291, 7.534], [4.941, 5.082, 6.164], [10.17, 9.558, 9.998], [10.035, 4.465, 7.393], [1.264, 8.725, 8.123], [8.048, 9.364, 7.658], [1.68, 3.224, 8.19], [7.469, 8.053, 8.458], [3.702, 10.034, 12.654], [3.54, 7.269, 9.214], [1.477, 1.612, 16.172], [6.226, 5.941, 5.648], [8.746, 0.332, 5.528], [5.197, 4.361, 9.105], [3.695, 6.358, 10.563], [8.416, 2.32, 7.302], [8.553, 1.478, 11.181], [4.092, 3.188, 9.297], [5.539, 1.998, 6.078], [4.389, 0.881, 5.807], [10.554, 5.626, 12.226], [0.756, 7.259, 10.26], [7.894, 1.607, 9.716], [3.386, 0.126, 6.849], [2.112, 1.906, 10.484], [0.265, 4.789, 9.779], [2.026, 5.938, 6.012], [2.409, 0.895, 15.061], [3.593, 9.093, 11.336], [6.681, 3.72, 8.98], [6.88, 1.986, 5.155], [7.811, 8.13, 5.39], [4.512, 8.522, 8.836], [0.859, 4.606, 8.307], [10.089, 2.004, 11.234], [1.119, 1.891, 11.772], [1.22, 8.806, 6.501], [0.883, 5.787, 10.862], [5.005, 5.415, 10.357], [9.922, 4.499, 5.764], [8.8, 5.603, 5.369], [1.813, 5.718, 7.613], [5.887, 7.891, 8.317], [9.235, 0.254, 15.878], [1.159, 0.539, 12.669], [8.335, 10.417, 11.52], [4.932, 5.23, 7.768], [3.539, 5.602, 5.546], [2.196, 9.408, 10.569], [10.62, 0.842, 16.451], [0.9, 5.006, 5.248], [4.713, 9.407, 10.188], [1.021, 8.742, 9.698], [7.948, 8.156, 9.999], [9.425, 8.23, 12.224], [4.967, 3.49, 5.854], [1.839, 7.519, 5.759], [8.738, 1.456, 14.898], [8.409, 1.913, 5.731], [7.998, 6.759, 7.606], [3.024, 1.074, 8.092], [6.786, 5.206, 22.945], [7.897, 3.456, 22.655], [5.113, 10.281, 20.336], [10.618, 10.453, 22.457], [1.878, 8.651, 14.289], [8.228, 1.706, 24.469], [0.997, 4.185, 18.483], [5.419, 1.703, 24.421], [10.618, 3.448, 22.453], [4.121, 10.453, 24.044], [4.485, 6.477, 18.366], [2.649, 10.452, 22.652], [7.899, 10.458, 22.655], [2.453, 7.235, 15.622], [1.534, 1.703, 22.934], [6.624, 1.808, 20.928], [1.536, 8.703, 22.937], [2.977, 8.704, 24.467], [2.976, 1.706, 24.46], [9.373, 3.453, 24.042], [1.535, 5.202, 22.935], [10.703, 3.576, 20.262], [6.506, 8.707, 20.624], [9.115, 4.941, 17.313], [6.786, 8.707, 22.943], [9.404, 8.363, 19.619], [2.808, 5.299, 18.917], [2.376, 5.629, 16.973], [5.37, 10.456, 22.461], [5.414, 6.842, 20.185], [5.879, 6.828, 16.814], [9.373, 10.455, 24.044], [8.23, 5.204, 24.471], [7.768, 9.121, 18.555], [10.671, 1.704, 24.413], [5.42, 5.204, 24.42], [2.648, 6.953, 22.653], [6.783, 1.706, 22.944], [5.808, 8.197, 12.616], [1.439, 5.188, 20.787], [4.122, 6.952, 24.045], [4.119, 3.453, 24.044], [10.631, 10.365, 20.275], [10.616, 6.952, 22.453], [5.419, 8.703, 24.417], [3.941, 8.498, 20.139], [2.976, 5.203, 24.466], [0.959, 1.716, 20.696], [9.448, 5.366, 20.17], [9.375, 6.953, 24.045], [8.229, 8.709, 24.47], [8.958, 2.917, 19.509], [5.221, 3.524, 20.334], [1.18, 8.73, 20.964], [5.368, 6.953, 22.46], [10.671, 5.201, 24.41], [5.368, 3.453, 22.462], [2.648, 3.455, 22.648], [10.671, 8.698, 24.413], [0.398, 7.107, 16.51], [1.24, 9.909, 18.758], [6.639, 5.094, 20.766], [4.18, 1.69, 20.133], [10.682, 7.025, 20.346], [4.121, 5.249, 20.555], [7.898, 6.957, 22.66], [0.478, 4.97, 16.644], [7.981, 4.844, 18.92], [8.293, 10.436, 17.126], [6.454, 0.332, 18.933], [6.641, 3.189, 18.811], [3.043, 8.708, 17.085], [5.822, 8.848, 17.469], [6.931, 6.634, 18.766], [5.84, 9.136, 14.121], [7.329, 1.632, 13.893], [6.696, 7.633, 14.825], [7.711, 6.01, 12.421], [8.762, 0.315, 19.689], [6.828, 10.478, 13.791], [7.72, 2.278, 12.326], [1.786, 7.168, 19.072], [1.522, 5.513, 14.587], [9.409, 7.763, 15.812], [5.329, 4.157, 14.817], [6.091, 4.927, 16.175], [4.514, 9.928, 16.92], [4.716, 1.215, 16.911], [6.35, 6.652, 13.297], [7.605, 1.689, 19.444], [2.136, 1.834, 17.607], [3.673, 3.578, 14.782], [3.928, 3.565, 18.608], [1.081, 3.144, 15.571], [2.597, 8.799, 18.864], [4.336, 6.905, 15.523], [6.164, 2.663, 14.589], [9.276, 6.51, 14.577], [8.148, 7.736, 16.992], [9.286, 6.627, 12.846], [9.554, 9.352, 15.092], [5.327, 5.263, 13.43], [2.075, 3.91, 14.21], [2.289, 10.228, 13.744], [1.568, 3.158, 12.733], [4.546, 9.662, 15.137], [3.738, 1.785, 18.301], [3.788, 10.354, 18.674]]}, "run_times": ["melt and quench of 2 cells with the learned potential PET-MAD, 64 runs (180 atoms): 3,212 to 9,440 s each on 4 vCPUs (AMD EPYC, Intel Xeon).", "r²SCAN relaxation, 128 runs (180 atoms): 86 to 940 s each on 16 vCPUs (AMD EPYC, Intel Xeon).", "HSE06 single point, 4 runs (180 atoms): 495 to 1,134 s each on 16 vCPUs (AMD EPYC)."]}